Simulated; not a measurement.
{"formula": "AsN2Se2", "space_group": "C2/m", "property": "plasma frequency and Fermi velocity", "method": {"name": "r²SCAN+rVV10", "program": "The DFT code and BoltzTraP2 26.3.1", "known_error": "In our tests on 28 metals, its plasma frequencies missed the measured ones by 13% in the median and were mostly too high, most of all in the magnets Fe and FeSn, at 1.7 and 2.6 times the measured."}, "notes": ["BoltzTraP2 interpolated the bands from 1411 irreducible k-points. The sums over the Fermi surface are at 300 K, without spin–orbit coupling. The plasma frequency is Drude's, unscreened. All electrons are taken to have one mean free path λ, which isn't calculated. Correlations that make electrons heavier are left out."], "caution": "Some of these results are doubtful; see the notes after them.", "values": {"plasma_frequency_eV": 2.99, "rms_fermi_velocity_1e5_m_per_s": 4.37, "resistivity_times_mean_free_path_1e-16_ohm_m2": 29.4, "lowest_plasma_frequency_eV": 0.14, "highest_plasma_frequency_eV": 3.75, "resistivity_times_mean_free_path_along_best_axis_1e-16_ohm_m2": 18.4, "resistivity_times_mean_free_path_along_worst_axis_1e-16_ohm_m2": null}, "structure": {"cell": {"a": 6.27, "b": 3.587, "c": 10.023, "beta": 96.21}, "sites": [["As", "2a", 0, 0, 0], ["N", "4i", 0.0501, 0, 0.4586], ["Se", "4i", 0.3602, 0, 0.1564]], "relaxed_in": "r²SCAN+rVV10", "starting_structure": "a calculated one from the Alexandria database"}, "ground_state": {"method": "r²SCAN+rVV10", "program": "dft", "energy_above_hull_meV_per_atom": 84, "magnetic_order": "none"}, "notes_on_the_results": {"notes": ["The plasma frequency is 3.75 eV along b, 3.56 along a and 0.14 normal to the ab plane, with a root mean square of 2.99. On their own k-mesh, these sums have 0.40 states per eV and atom at the Fermi level.", "The resistivity times λ is 18.4 × 10⁻¹⁶ Ω m² along b, 21.0 along a and 5800 normal to the ab plane, with a harmonic mean of 29.4. A product of over 999 isn't given as a value, since it is only rough, and the k-mesh's noise can make it far too low.", "A plasma frequency under 0.2 eV may be mostly the k-mesh's noise."]}, "run_times": {"this_property": ["r²SCAN+rVV10 single point with band energies, 5 runs (5 atoms, 432 k-points): from 3 s (bands at 189 k-points) to 12 s (bands at 507 k-points) on 16 vCPUs, summing to 34 s.", "BoltzTraP2, band interpolation and Boltzmann transport, 3 runs (5 atoms, 2 bands): from 3 s (189 irreducible k-points) to 8 s (1,411 irreducible k-points) on 4 vCPUs (Intel Xeon), summing to 14 s.", "Together these used 10 vCPU-minutes."]}}